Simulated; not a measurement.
{"formula": "Pd8Ga2B", "space_group": "C2/m", "property": "optical response and colour of a metal", "method": {"name": "r²SCAN", "program": "dft", "known_error": "In our tests on 21 metals, its reflectance near 633 nm missed the measured one by 4 percentage points in the median, but by 19 to 28 in copper, TiN and AuAl₂, and in an earlier test by 38 in VN."}, "notes": ["The spectrum is that of independent particles, without local fields or spin–orbit coupling. The free electrons' damping isn't calculated, but taken as 0.1 eV. The transitions between bands are smeared by 0.1 eV, and their lifetimes, which would smooth peaks and dips, are left out.", "A reflectance is a flat surface's at normal incidence, and the colour is that of its mirror reflection in daylight. They and ε are means over polarisations. The film is free-standing and has that mean ε, and the sunlight is AM1.5G. The sphere is far smaller than the wavelength, and a value for a range is a mean over photon energy.", "The lowest plasmon is taken as the first energy at which ε₁ rises through zero with an ε₂ under 2, or under 5 if that zero is sharp."], "values": {"unscreened_plasma_energy_of_free_electrons_eV": 4.6, "least_unscreened_plasma_energy_over_polarisations_eV": 4.4, "polarisation_of_plasmon_and_onset": "none, as they are those of the mean ε", "lowest_plasmon_eV": null, "interband_onset_eV": null, "reflectance_percent": {"450 nm": 54, "550 nm": 58, "633 nm": 59, "650 nm": 59}, "permittivity_at_633_nm": {"ε1": -5.4, "ε2": 19}, "interband_ε2": {"0.5 eV": 91, "0.75 eV": 50, "1 eV": 31, "1.25 eV": 24, "1.5 eV": 22, "2 eV": 19, "3 eV": 9.9, "5 eV": 6.4}, "plasmonic_quality_−ε1/ε2_at_633_nm": 0.28, "colour_CIELAB": {"L*": 81, "a*": -1, "b*": 4, "C*": 4}, "sunlight_absorbed_by_an_opaque_piece_percent": 37, "daylight_through_a_10_nm_film_percent": 26, "width_of_hyperbolic_range_eV": 0.0, "absorption_of_a_small_sphere_in_water_um2_per_um3": {"400 to 700 nm": 20, "700 to 1350 nm": 5.4}, "mean_interband_ε2_from_800_to_2500_nm": 39}, "structure": {"cell": {"a": 14.236, "b": 4.331, "c": 5.44, "beta": 111.51}, "sites": [["Pd", "4i", 0.0958, 0, 0.3982], ["Pd", "4i", 0.1418, 0, 0.9413], ["Pd", "4i", 0.2947, 0, 0.7188], ["Pd", "4i", 0.4841, 0, 0.2281], ["Ga", "4i", 0.3219, 0, 0.2935], ["B", "2a", 0, 0, 0]], "relaxed_in": "r²SCAN", "starting_structure": "a calculated one from the Alexandria database"}, "ground_state": {"method": "r²SCAN", "program": "dft", "energy_above_hull_meV_per_atom": 88, "magnetic_order": "none"}, "notes_on_the_results": {"notes": ["The free electrons' plasma energy is 4.60 eV (4.8 nearly perpendicular to the bc plane, 4.5 along b and 4.4 at 5° from c). The mean ε₁ first rises through zero at 6.38 eV, but with an ε₂ of 4.6 that is too damped to count as a plasmon. With such a loss a zero counts only if its width is under a fifth of its energy, and this one's width is more than that energy. The mean ε has no plasmon up to 24 eV.", "The mean ε₂ of the transitions between bands is already over 1 at 0.3 eV, the lowest energy that is looked at, so no onset is given.", "The absorption of a small sphere of it in water has no strong, clear peak between 0.5 and 5 eV, but rises to 71 μm² per μm³ by 5 eV. The sphere's plasmon needs ε₁ near −3.5 and a small ε₂.", "From 5.41 eV to 7.09 eV, ε₁ is negative for one polarisation and positive for another, and that is the widest of several such stretches. But to count as hyperbolic it has to be larger in size than ε₂ in both, and no such range is 0.05 eV wide. Within that stretch it comes nearest at 5.76 eV, where ε is −0.70 + 4.9i at 8° from a and 0.44 + 5.2i along b."]}, "run_times": {"this_property": ["r²SCAN single point with independent-particle optics (11 atoms, 384 k-points, 177 bands, k·p interpolation between the k-points): 3.0 min on 16 vCPUs (Intel Xeon)."]}}